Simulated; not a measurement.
{"formula": "C14H11BrO2S", "space_group": "P2_1", "property": "orbital make-up of the electronic states", "method": {"name": "r²SCAN+rVV10, with Löwdin's projections of the states", "program": "our DFT code", "known_error": "In our tests on 61 crystals, our DFT code and VASP agreed within 0.05 eV on a centre and 1 point on a share nine times in ten, but another choice of orbitals often changes a share by 10 to 60% of itself, and typically moves a centre by 0.1 eV, or by 0.3 for an early metal's d and 0.7 for a metal's p."}, "notes": ["Our DFT code projects the states on free atoms' orbitals, made orthogonal by Löwdin's method, and our own script averages over energy, so counts and shares are approximate.", "A shell's centre is the mean energy of the middle 80% of its filled states, over all its element's atoms, and its marks are the means around their 10% and 90% points. Its count includes its share of the bonds, so a formally empty shell has one too.", "What a shell has below the lowest energy that is counted, as in the 2s bands of N, O and F, is left out, so its count can be short.", "Energies are from the valence-band top, and states are counted down to −12 eV. A shell may have gaps between its marks, so its centre is a mean and needn't be a level. Weight in a distant band can pull a mark far out, and the centre too.", "The shares of the highest filled and the lowest empty state are means over any states that are degenerate with them. Those within 0.3 eV can differ, since a flatter band nearby can outweigh that state.", "The rest of the states lies in shells that aren't named, such as most elements' outer s, or in no orbital, as between the atoms.", "These states are calculated without spin–orbit coupling, which would split Br 4p.", "The remaining notes are on the crystal's structure and ground state.", "In a crystal of molecules, the gap in r²SCAN+rVV10 was typically 35 to 45% narrower than by G₀W₀ in our tests."], "structure": {"cell": {"a": 3.897, "b": 10.627, "c": 14.573, "beta": 91}, "sites": [["C", "2a", 0.0139, 0, 0.4287], ["C", "2a", 0.0858, 0.9129, 0.3594], ["C", "2a", 0.1185, 0.9756, 0.5181], ["C", "2a", 0.1639, 0.0416, 0.0036], ["C", "2a", 0.196, 0.5398, 0.7535], ["C", "2a", 0.2204, 0.0274, 0.9088], ["C", "2a", 0.264, 0.9366, 0.0515], ["C", "2a", 0.2735, 0.8041, 0.3807], ["C", "2a", 0.304, 0.8666, 0.5412], ["C", "2a", 0.3379, 0.8975, 0.7115], ["C", "2a", 0.3626, 0.9128, 0.8848], ["C", "2a", 0.3816, 0.7826, 0.4699], ["C", "2a", 0.4211, 0.8377, 0.6332], ["C", "2a", 0.4651, 0.8504, 0.7999], ["H", "2a", 0.0337, 0.6224, 0.7426], ["H", "2a", 0.0553, 0.0432, 0.571], ["H", "2a", 0.0573, 0.1251, 0.0344], ["H", "2a", 0.1277, 0.5852, 0.5868], ["H", "2a", 0.1634, 0.9766, 0.7112], ["H", "2a", 0.2446, 0.9197, 0.1243], ["H", "2a", 0.2588, 0.5312, 0.8262], ["H", "2a", 0.336, 0.7392, 0.326], ["H", "2a", 0.4321, 0.5479, 0.715], ["H", "2a", 0.4074, 0.2572, 0.3598], ["H", "2a", 0.4677, 0.1992, 0.5141], ["O", "2a", 0.0148, 0.4267, 0.729], ["O", "2a", 0.3539, 0.2549, 0.1936], ["S", "2a", 0.4286, 0.8237, 0.9827], ["Br", "2a", 0.1247, 0.1634, 0.8289]], "relaxed_in": "r²SCAN+rVV10", "starting_structure": "a measured one from the Crystallography Open Database"}, "values": {"filled_shells": {"C 2p": {"electrons_per_atom": 2.8, "centre_eV": -5.07, "lower_mark_eV": -9.4, "upper_mark_eV": -1.1}, "H 1s": {"electrons_per_atom": 0.7, "centre_eV": -5.99, "lower_mark_eV": -9.8, "upper_mark_eV": -3.3}, "O 2p": {"electrons_per_atom": 4.4, "centre_eV": -3.88, "lower_mark_eV": -7.7, "upper_mark_eV": -0.7}, "S 3p": {"electrons_per_atom": 3.7, "centre_eV": -3.41, "lower_mark_eV": -7.3, "upper_mark_eV": -0.8}, "Br 4p": {"electrons_per_atom": 5.0, "centre_eV": -2.8, "lower_mark_eV": -6.0, "upper_mark_eV": -1.1}}, "shares_within_0.3_eV_of_the_valence_band_top_percent": {"C 2p": 76, "O 2p": 18, "Br 4p": 2, "H 1s": 2, "S 3p": 1, "the rest": 1}, "shares_within_0.3_eV_of_the_conduction_band_bottom_percent": {"C 2p": 75, "O 2p": 16, "S 3p": 4, "Br 4p": 1, "H 1s": 1, "the rest": 4}, "shares_of_the_highest_filled_state_percent": {"C 2p": 76, "O 2p": 11, "Br 4p": 8, "S 3p": 3, "H 1s": 1, "the rest": 1}, "shares_of_the_lowest_empty_state_percent": {"C 2p": 77, "O 2p": 14, "S 3p": 4, "Br 4p": 2, "the rest": 3}}, "ground_state": {"method": "r²SCAN+rVV10", "program": "our DFT code", "energy_above_hull_meV_per_atom": 246, "magnetic_order": "none"}, "run_times": {"this_property": ["Our DFT code, r²SCAN+rVV10 single point with density of states (58 atoms, 63 k-points, 336-point k-mesh for the density of states): 6.1 min on 16 vCPUs (Intel Xeon)."]}}